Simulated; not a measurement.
{"formula": "Sc6As2P3Se", "space_group": "C2/m", "property": "orbital make-up of the electronic states", "method": {"name": "r²SCAN, with Löwdin's projections of the states", "program": "our DFT code", "known_error": "In our tests on 61 crystals, our DFT code and VASP agreed within 0.05 eV on a centre and 1 point on a share nine times in ten, but another choice of orbitals often changes a share by 10 to 60% of itself, and typically moves a centre by 0.1 eV, or by 0.3 for an early metal's d and 0.7 for a metal's p."}, "notes": ["Our DFT code projects the states on free atoms' orbitals, made orthogonal by Löwdin's method, and our own script averages over energy, so counts and shares are approximate.", "A shell's centre is the mean energy of the middle 80% of its filled states, over all its element's atoms, and its marks are the means around their 10% and 90% points. Its count includes its share of the bonds, so a formally empty shell has one too.", "Energies are from the Fermi level, and states are counted down to −17 eV. A shell may have gaps between its marks, so its centre is a mean and needn't be a level. Weight in a distant band can pull a mark far out, and the centre too.", "Densities of states are of both spins, and are converged to about 5%, except beside narrow peaks and in dips. Those at the Fermi level are averaged over about 0.1 eV, so beside a steep edge they take in its tail.", "The rest of the states lies in shells that aren't named, such as most elements' outer s, or in no orbital, as between the atoms. Most metals' empty p shells aren't projected on, so their neighbours' counts and shares take in part of that weight.", "The d shell of Sc is wide enough to take in part of the neighbours' states, so its weight in the filled states and at the Fermi level can be too high.", "These states are calculated without spin–orbit coupling, which would split Se 4p."], "structure": {"cell": {"a": 16.627, "b": 3.809, "c": 7.638, "beta": 103.42}, "sites": [["Sc", "4i", 0.1654, 0, 0.0873], ["Sc", "4i", 0.171, 0, 0.5805], ["Sc", "4i", 0.4983, 0, 0.7626], ["As", "4i", 0.3339, 0, 0.1681], ["P", "2a", 0, 0, 0], ["P", "4i", 0.3345, 0, 0.6664], ["Se", "2c", 0, 0, 0.5]], "relaxed_in": "r²SCAN", "starting_structure": "a calculated one from the Alexandria database"}, "values": {"filled_shells": {"Sc 3d": {"electrons_per_atom": 1.8, "centre_eV": -3.09, "lower_mark_eV": null, "upper_mark_eV": -1.2}, "As 4s": {"electrons_per_atom": 1.6, "centre_eV": -11.04, "lower_mark_eV": -11.7, "upper_mark_eV": -9.9}, "As 4p": {"electrons_per_atom": 4.1, "centre_eV": -2.9, "lower_mark_eV": -4.7, "upper_mark_eV": -1.6}, "P 3p": {"electrons_per_atom": 4.1, "centre_eV": -3.19, "lower_mark_eV": -4.8, "upper_mark_eV": -2.0}, "Se 4p": {"electrons_per_atom": 4.8, "centre_eV": -4.53, "lower_mark_eV": -5.6, "upper_mark_eV": -2.8}}, "states_at_the_fermi_level_per_eV_per_atom": 0.18, "mean_states_per_eV_per_atom_in_ranges_from_the_fermi_level": {"−1.5 to 0 eV": 0.13, "−0.3 to 0 eV": 0.16, "0 to 0.3 eV": 0.24, "0 to 1.5 eV": 0.49}, "shares_at_the_fermi_level_percent": {"Sc 3d": 81, "P 3p": 6, "As 4p": 5, "Se 4p": 2, "the rest": 6}, "states_at_the_fermi_level_per_eV_per_atom_of_its_element": {"Sc 3d": 0.28, "As 4s": 0.001, "As 4p": 0.055, "P 3p": 0.044, "Se 4p": 0.041}}, "ground_state": {"method": "r²SCAN", "program": "our DFT code", "energy_above_hull_meV_per_atom": 3, "magnetic_order": "none"}, "notes_on_the_results": {"notes": ["Part of Sc 3d lies far down, among the s bands, which pull its lower mark down to −8.0 eV, so that isn't given as a value.", "Within 1.5 eV of the Fermi level the density of states, per eV and atom and averaged over about 0.1 eV, is highest (0.99) at the upper end of that range. Within 1.5 eV of the Fermi level it is lowest (0.091) at −0.60 eV."]}, "run_times": {"this_property": ["Our DFT code, r²SCAN single point with density of states (12 atoms, 500 k-points, 2,916-point k-mesh for the density of states): 89 s on 16 vCPUs (AMD EPYC)."]}}